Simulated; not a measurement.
{"material": "3 layers of WSi₂N₄, stacked as AbBcBbA CaAbAaC AcCbCcA", "series": ["3 layers of WSi₂N₄: the stacking changes"], "method": "Plane-wave PAW DFT in VASP, with static nuclei and a dipole correction, for a free-standing stack. It's relaxed in r²SCAN+rVV10 at 550 eV and 15×15 k-points, and again in each of rev-vdW-DF2, optB86b-vdW and LDA, on that method's own lattice. The lattice is the lone layer's. HSE06-D3(BJ) gives single points on the r²SCAN+rVV10 structures, at 450 eV and 6×6 k-points. Levels are generalised Kohn–Sham ones, on the mesh and the lines of symmetry, or for HSE06 on its mesh and at the main method's edges and valleys. Spin–orbit coupling is left out unless it's named, and starts with spin were tried in r²SCAN+rVV10. Each layer's type of structure is assumed, and it may never have been made in that form. The stacking is chosen, and keeps its threefold symmetry. It needn't be the lowest. The FFT grids are set by hand, so that compared runs share them, and VASP warns wherever one is under its accurate size.", "definitions": "A stacking's letters are its planes' sites from the bottom, with capitals for the anions and a space between layers. Two layers are parallel if the sites run the same way from the first plane of each to its second. The binding energy is against the layers alone on the same lattice, per area of one interface, and a spacing is between the facing planes of atoms. The potential's step is the electrostatic potential in the vacuum above less that below, and so is positive where the dipole points up. An electron's vacuum level is that much higher below than above. The polarisation is the dipole per area, which is ε₀ times the step. The moved electrons are those that cross the middle of a gap as the layers are put together.", "known_errors": ["Against measurements, r²SCAN+rVV10's mean absolute error, as a share of their mean, is 16% for the steps of BN's and four dichalcogenides' parallel stacks of 2 to 6 layers (chiefly Wang et al., arXiv:2108.07659, and Cao et al., arXiv:2407.20303; 14 values, mostly too low; 18% in changes between like cases, with 13 of 16 the right way; mark met); 0.3% for hexagonal layers' lattice constants, against their bulk crystals' (11 values, mostly too high; 2.2% in changes between like cases, with 53 of 53 the right way; mark met); 1.6% for the distances between layers' middles, against their bulk crystals' (13 values, mostly too high; 3.4% in changes between like cases, with 67 of 67 the right way; mark met). The marks are our own, and were set beforehand.", "r²SCAN+rVV10's steps are 10% off measured ones in bilayers and 20% in thicker stacks, for BN and dichalcogenides. It puts MoS₂'s above those of WS₂, MoSe₂ and WSe₂, where the one study of all four puts it lowest.", "The LDA has no long-range dispersion. Its binding energies in an early sample of bilayers differ from r²SCAN+rVV10's by 34% (144 cases, mostly below, and 50% at worst).", "Band edges and gaps weren't checked against measurements. These methods' gaps, HSE06's included, are usually under a free layer's quasiparticle gap."], "layers": [{"layer": "WSi₂N₄", "structure": "of MoSi₂N₄'s type", "r²SCAN+rVV10": {"own_lattice_constant_A": 2.895, "strain_percent": 0.0, "size_of_its_own_step_V": 0.0}}], "each_layer_against_the_one_below": ["parallel", "antiparallel"], "lattice_constant_A": {"r²SCAN+rVV10": 2.895, "rev-vdW-DF2": 2.909, "optB86b-vdW": 2.908, "LDA": 2.885}, "binding_energy_meV_per_A2": {"r²SCAN+rVV10": 28.86, "LDA": 11.23}, "spacings_from_the_bottom_A": {"r²SCAN+rVV10": [2.994, 2.896], "rev-vdW-DF2": [2.997, 2.892], "optB86b-vdW": [2.99, 2.886], "LDA": [3.001, 2.851]}, "potential's_step_mV": {"r²SCAN+rVV10": -134.1, "rev-vdW-DF2": -139.5, "optB86b-vdW": -141.0, "LDA": -139.6, "HSE06-D3(BJ)": -129.5}, "methods_agree_on_its_sign": "yes", "polarisation_pC_per_m": {"r²SCAN+rVV10": -1.187, "rev-vdW-DF2": -1.235, "optB86b-vdW": -1.248, "LDA": -1.236, "HSE06-D3(BJ)": -1.147}, "rise_of_the_mean_potential_at_the_atoms_from_each_layer_to_the_next_mV": {"r²SCAN+rVV10": [-124.2, -5.2], "rev-vdW-DF2": [-130.8, -4.1], "rev-vdW-DF2 with spin–orbit coupling": [-130.8, -4.1], "optB86b-vdW": [-132.4, -3.9], "LDA": [-129.9, -4.4], "HSE06": [-120.0, -5.2]}, "electrons_moved_up_across_each_gap_1e12_per_cm2": {"r²SCAN+rVV10": [2.7, 0.0]}, "gap_eV": {"r²SCAN+rVV10": 2.067, "rev-vdW-DF2": 1.88, "rev-vdW-DF2 with spin–orbit coupling": 1.852, "optB86b-vdW": 1.882, "LDA": 1.864, "HSE06": 2.551}, "valence_and_conduction_edges_against_the_vacuum_above_eV": {"r²SCAN+rVV10": [-5.16, -3.094], "rev-vdW-DF2": [-5.295, -3.415], "rev-vdW-DF2 with spin–orbit coupling": [-5.31, -3.458], "optB86b-vdW": [-5.255, -3.374], "LDA": [-5.282, -3.418], "HSE06": [-5.505, -2.954]}, "their_places": {"r²SCAN+rVV10": ["Γ, with 3%, 59% and 39% on the layers from the bottom", "K, with 100%, 0% and 0% on the layers from the bottom"], "rev-vdW-DF2 with spin–orbit coupling": ["Γ, with 3%, 59% and 38% on the layers from the bottom", "K, with 100%, 0% and 0% on the layers from the bottom"], "HSE06": ["Γ, with 3%, 59% and 39% on the layers from the bottom", "K, with 100%, 0% and 0% on the layers from the bottom"]}, "r²SCAN+rVV10_structure": {"cell_A": [[2.5073, -1.4476, 0.0], [2.5073, 1.4476, 0.0], [0.0, 0.0, 42.0]], "fractional_positions": {"N": "0.0000 0.0000 0.1810; 0.3333 0.3333 0.2340; 0.3333 0.3333 0.2938; 0.0000 0.0000 0.3467; 0.6667 0.6667 0.4180; 0.0000 0.0000 0.4709; 0.0000 0.0000 0.5307; 0.6667 0.6667 0.5836; 0.0000 0.0000 0.6525; 0.6667 0.6667 0.7054; 0.6667 0.6667 0.7652; 0.0000 0.0000 0.8182", "Si": "0.3333 0.3333 0.1927; 0.3333 0.3333 0.3351; 0.0000 0.0000 0.4296; 0.0000 0.0000 0.5720; 0.6667 0.6667 0.6641; 0.6667 0.6667 0.8065", "W": "0.6667 0.6667 0.2639; 0.3333 0.3333 0.5008; 0.3333 0.3333 0.7353"}}, "run_times": ["r²SCAN+rVV10 relaxation in VASP, 3 runs (7 atoms): 162 to 227 s each on 16 vCPUs (AMD EPYC).", "r²SCAN+rVV10 relaxation in VASP (21 atoms): 1,877 s on 32 vCPUs (AMD EPYC).", "r²SCAN+rVV10 single point and bands in VASP (21 atoms): 591 s on 32 vCPUs (AMD EPYC).", "rev-vdW-DF2 relaxation in VASP, 2 runs (7 atoms): 110 to 322 s each on 8 vCPUs (AMD EPYC).", "rev-vdW-DF2 relaxation in VASP (21 atoms): 1,214 s on 32 vCPUs (AMD EPYC).", "rev-vdW-DF2 single point and bands in VASP (21 atoms): 399 s on 32 vCPUs (AMD EPYC).", "rev-vdW-DF2 single point and bands with spin–orbit coupling in VASP (21 atoms): 1,774 s on 32 vCPUs (AMD EPYC).", "optB86b-vdW relaxation in VASP, 2 runs (7 atoms): 127 to 283 s each on 8 vCPUs (AMD EPYC).", "optB86b-vdW relaxation in VASP (21 atoms): 941 s on 32 vCPUs (AMD EPYC).", "optB86b-vdW single point and bands in VASP (21 atoms): 246 s on 32 vCPUs (AMD EPYC).", "LDA relaxation in VASP, 2 runs (7 atoms): 108 to 152 s each on 8 vCPUs (AMD EPYC).", "LDA relaxation in VASP (21 atoms): 767 s on 32 vCPUs (Intel Xeon).", "LDA single point and bands in VASP (21 atoms): 246 s on 32 vCPUs (AMD EPYC).", "r²SCAN+rVV10 single points with spin in VASP (21 atoms): 2,665 s on 32 vCPUs (AMD EPYC).", "r²SCAN+rVV10 single points of the layers, together and alone, in VASP (21 atoms): 695 s on 32 vCPUs (Intel Xeon).", "HSE06-D3(BJ) single point in VASP (21 atoms): 785 s on 32 vCPUs (Intel Xeon)."]}